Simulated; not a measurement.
{"formula": "CdAs2", "space_group": "I4_122", "property": "point defect", "of": {"defect": "C on As's site"}, "method": {"name": "r²SCAN+rVV10 supercell at one k-point, searched from several starting structures in PBEsol, corrected for its size, and set against HSE06's band edges", "program": "VASP 6.6.1, with our DFT code for the band edges and the permittivity, and pydefect 0.10.1 for the correction", "known_error": "Twenty-four acceptors' levels were 0.26 eV from measured ones on average, and mostly too deep; formation energies were 0.5 eV off for Schottky and Frenkel pairs, nearly all in halides, and a like calculation of neutral oxygen vacancies was 0.8 eV off."}, "notes": ["Charges from +3 to −1 were calculated, in a supercell of 48 atoms whose images lie 11.3 Å apart. There, at one mean-value k-point, away from Γ, VASP relaxed 16 defect structures with PBEsol, and then, with r²SCAN+rVV10, the best at each charge that the defect held. A relaxation stops, often at its first step in the second functional, once it is predicted to gain under 4 meV more in the first or 8 meV in the second, and that gain is counted. One that runs out of steps may have up to 50 meV left. The size correction (after Kumagai and Oba) uses a static permittivity of 17.2 to 18.6 by axis.", "Only the nearest neighbours are listed, so longer bonds may be left out."], "caution": "Some of these results are doubtful; see the notes after them.", "values": {"host_band_gap_eV": 0.93, "stable_charges": [0, -1], "transition_levels": [{"charges": "0/-1", "above_valence_band_eV": 0.01, "below_conduction_band_eV": 0.92, "kind": "shallow acceptor"}], "formation_energy_with_fermi_level_at_valence_band_top_eV": {"0": 3.66, "-1": 3.67}, "formation_energy_with_fermi_level_in_mid_gap_eV": 3.21, "growth_for_these_energies": {"favours_the_defect": "most", "chemical_potentials_from_elements_at_0_K_eV": {"C": 0.0, "As": -0.1}, "in_equilibrium_with": ["elemental C", "solid CdAs from the Materials Project"]}}, "structure": {"cell": {"a": 7.981, "c": 4.691}, "sites": [["Cd", "4a", 0, 0, 0], ["As", "8f", 0.4396, 0.25, 0.125]], "relaxed_in": "r²SCAN+rVV10", "starting_structure": "a calculated one from the Materials Project"}, "ground_state": {"method": "r²SCAN+rVV10", "program": "our DFT code", "energy_above_hull_meV_per_atom": 0, "magnetic_order": "none"}, "notes_on_the_results": {"notes": ["Aligned by the mean electrostatic potential, HSE06's valence-band top lies 0.16 eV below r²SCAN+rVV10's, and its conduction-band bottom 0.15 eV above r²SCAN+rVV10's, whose gap is 0.62 eV with the supercell's settings. Unless it is said below, a deep level stays put while those edges move, so its depth changes by that edge's shift.", "The level (0/−1) is shallow: no deeper state of its hole was found by a search that began in PBEsol, and a hydrogen-like model with a calculated band mass of 0.23 free-electron masses binds it by roughly 0.01 eV. No positive state was found to be stable in the gap (though +3 misses by only 0.01 eV).", "At a charge of −1, it has 2 As at 1.98 Å and 2 Cd at 2.30 Å, where As had 2 As at 2.44 Å and 2 Cd at 2.70 Å, and lies 0.3 Å off the site.", "At a charge of +3 it or the atoms near it can rearrange, but the best such structure that was found misses being stable by 0.01 eV where it comes nearest: it has 3 As at 1.86 to 1.97 Å, where As had 2 As at 2.44 Å and 2 Cd at 2.70 Å, and lies 0.4 Å off the site, and one As atom has moved 3.0 Å towards the defect's site.", "These numbers aren't settled, and are only for information. With the Fermi level at the valence-band top, the formation energy came out at 3.67 eV at a charge of +3 and 3.77 eV at +2.", "With the Fermi level at the valence-band top, the formation energy is 3.71 eV at a charge of +1. By these runs that charge is never stable, and in a larger cell the defect may not keep it.", "The remaining notes are on the crystal's structure and ground state.", "At its size, the gap in r²SCAN+rVV10 is typically 20 to 40% too narrow, by our tests, and can be under half the real one."]}, "run_times": {"this_property": ["Our DFT code, r²SCAN single point, 2 runs (6 atoms): 3 s (81 k-points) and 14 s (256 k-points) on 4 vCPUs (AMD EPYC).", "Our DFT code, r²SCAN single point with band energies, 3 runs (6 atoms): from 12 s (160 k-points, bands at 6 k-points) to 20 s (160 k-points, bands at 84 k-points) on 4 vCPUs (AMD EPYC), summing to 46 s.", "Our DFT code, HSE06 single point with band energies (6 atoms, 6×6×6 k-mesh, bands at 3 k-points): 85 s on 16 vCPUs (AMD EPYC).", "Our DFT code, r²SCAN DFPT Γ-point phonons, permittivity and Born charges with their ground state (6 atoms, 160 k-points, 1,215-point k-mesh for the density and further k-points of its own for the field's response): 59 s on 16 vCPUs (AMD EPYC).", "pydefect, finite-size charge corrections, 17 runs: 2 s each on 4 vCPUs (Intel Xeon), summing to 34 s.", "Its runs, timed or not, include those on the perfect crystal, and any on an element, but not those behind its hull of competing phases."]}}